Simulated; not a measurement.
{"formula": "RaNiAtO6", "space_group": "C2", "property": "Bader charges", "method": {"name": "r²SCAN+U (U = 2.4 eV on Ni), with Bader's analysis of the density", "program": "our DFT code", "known_error": "In our tests on over 100 crystals, our DFT code's and VASP's mean charges of an element differed by 0.01 e in the median, and by about 0.3 e at most, in perchlorates, where our DFT code's match a calculation with all the electrons."}, "notes": ["Sites are numbered by element in the order of the structure's list, and are given only where an element's atoms differ by 0.05 e or more.", "A Bader charge is not an oxidation state: in a salt it's usually smaller, and in an alloy it also counts how the atoms share the space.", "Our own script averages the atoms' charges, and gives any maximum of the density on a bond between two like atoms of a non-metal or metalloid to those atoms.", "The values leave out spin–orbit coupling.", "The remaining notes are on the crystal's structure and ground state.", "Nearly all the compounds of At and Ra from which the hull is built are copies of like elements' compounds, so a missing competing phase is likelier than usual.", "Spin–orbit coupling, left out unless a result names it, is strong in At. In our r²SCAN tests it raised four astatides' formation energies by 0.2 eV per At atom, lowered KAtF₄'s by as much, and narrowed the astatides' gaps by up to 0.9 eV.", "In our tests on oxides, the gap in r²SCAN with a U missed measured ones by 0.5 eV on average, and was about as often too wide as too narrow.", "r²SCAN+U can choose the wrong magnetic order, or give one to a crystal that really has none."], "caution": "The crystal's structure or ground state is in some doubt; see the notes after the results.", "values": {"mean_charges_e": {"Ra": 1.75, "Ni": 1.48, "At": 3.26, "O": -1.08}, "charges_of_unlike_sites_e": {"O1": -1.05, "O2": -1.08, "O3": -1.12}, "mean_basin_volumes_Å3": {"Ra": 30.1, "Ni": 7.7, "At": 11.7, "O": 15.6}}, "structure": {"cell": {"a": 5.35, "b": 8.942, "c": 6.034, "beta": 91.74}, "sites": [["Ra", "2a", 0, 0, 0], ["Ni", "2b", 0, 0.6759, 0.5], ["At", "2b", 0, 0.3401, 0.5], ["O", "4c", 0.1185, 0.5197, 0.6811], ["O", "4c", 0.1868, 0.8191, 0.6757], ["O", "4c", 0.1879, 0.2067, 0.7041]], "relaxed_in": "r²SCAN+U (U = 2.4 eV on Ni)", "starting_structure": "a guess, made by putting other elements into another crystal's structure, with its cell estimated from like compounds, by learned potentials and a fit to DFT's volumes"}, "ground_state": {"method": "r²SCAN+U", "program": "our DFT code", "energy_above_hull_meV_per_atom": 69, "magnetic_order": "ferromagnetic", "kind_of_order_is_decided_in_this_method": false}, "notes_on_the_results": {"notes": ["The remaining notes are on the crystal's structure and ground state.", "The crystal's relaxation began in space group P312 with 9 atoms in the primitive cell, and didn't keep that symmetry.", "The magnetic order is undecided, since the lowest states are too close to rank with confidence.", "The gap depends on the order: in r²SCAN+U and on the same k-points, another state, with opposed spins and no net moment, has a gap that is 0.10 eV wider."]}, "run_times": {"this_property": ["Our DFT code, r²SCAN+U single point with Bader charges (9 atoms, 384 k-points, spin-polarised): 61 s on 16 vCPUs (Intel Xeon)."]}}